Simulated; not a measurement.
{"material": "amorphous SiO₂/largely crystalline HfO₂ with an oxide layer of Ce", "family": "dipole layers between amorphous silica and largely crystalline hafnia", "design": {"dopant": "Ce", "codopant": null, "share": 50}, "added_cations_1e14_per_cm2": {"Ce": 7.26}, "method": "Learned potentials made this structure. NEP89 quenched the two films, and PET-MAD relaxed them, and then, with every mass set to 25 u, melted the middle of the stack at 5000 K, held it at 3200 K for 4.5 ps, cooled it to 1400 K in 9 ps and then to 100 K, and relaxed it. r²SCAN at 500 eV (PAW, Γ point, dipole correction) then relaxed it for up to 12 steps, towards 0.12 eV/Å. Atoms tagged 0 stayed where the potentials put them, and those tagged 2 moved as one body. The undoped stacks' and crystalline oxides' values were calculated beforehand in the DFT code, with the same PAW files. A threshold shift is the vacuum step of a blank, which is the same stack with a layer of HfO₂, less this stack's.", "check_against_measurements": "This method missed its check: for six elements, differences between mean shifts were 0.32 V off, where 0.25 was allowed and predicting no change gives 0.44. That supports a large change's direction, and not its size. The other quantities are unchecked. No measured shift was compared for Ce.", "limits": "There is no silicon channel, gate metal or fixed charge, and the layer was put at the interface by hand. The potentials have no explicit long-range electrostatics. PET-MAD's energies favour large dipoles more than r²SCAN's do, so it probably exaggerates differences between layers. The slab's free faces can set its gap. The melt's height is fixed by an assumed volume for each oxide, which the added thickness mostly repeats.", "note": "This is one small glass. Its step scatters from glass to glass by 0.6 to 1.2 V, depending on the layer, so only the mean of many is a prediction. A state's shares are as the DFT code divides it among the atoms, and another division would give other shares.", "zero_of_the_shifts": "The blank only adds HfO₂ to HfO₂, which should shift nothing, yet its vacuum step lies 0.26 ± 0.05 V from that of the stack with no layer, for an unknown cause. So the zero of these shifts is unsure by about that much, and those from the blank were mostly more negative than the measured ones.", "threshold_shift_of_all_cells_V": {"mean": -0.481, "standard_error": 0.057, "cells": 124, "mean_from_the_stack_with_no_layer": -0.22}, "r2SCAN": {"vacuum_step_hafnia_less_silica_eV": -1.223, "slab_gap_eV": 1.515, "highest_filled_state_shares": {"O": 0.95, "Si": 0.0, "Hf": 0.05, "Ce": 0.0}, "lowest_empty_state_shares": {"O": 0.03, "Si": 0.0, "Hf": 0.0, "Ce": 0.97}, "threshold_shift_V": -0.639, "largest_force_left_eV_per_angstrom": 0.098, "dopants": {"Ce": {"effective_coordination_number": 4.6, "oxygen_bond_angstrom": 2.203, "share_of_its_oxygens_on_Si": 0.48, "share_of_its_oxygens_on_Hf": 0.33}}, "Si_O_Si_bridges": 42, "oxygens_on_one_Si": 12, "O_O_bonds": 0}, "structure_from_the_learned_potentials": {"cell_angstrom": [10.5, 10.5, 29.0], "elements": "O O O O Si O Si O O O O O Si O O Si Si Si O Si Si O O O Si O Si O O Si O O O Si O O O O O Si Si O O Si O O O O O Si Si O O O O O O Si Si O Si O O O Si Si O O Si O O Si O Hf Hf O O O O O O O O O O O O Hf O O Hf Hf O O O Hf Hf O O Hf O Hf Hf O Hf Hf Hf Hf O O Hf O Hf O O O O O O O O O O Hf O O O O Hf Hf Hf Hf O O O O Hf O Hf O O Hf O O O O O O O O Ce O O O O O Ce O Ce O Ce Ce Ce O Ce O Ce O", "tags": "010011110010000101000110111100010010000011101100100010111111000110101101212112222211122112221222111211121121112222121111211121222112122222212111111111111111111111111111", "positions_angstrom": [[7.958, 3.794, 7.73], [5.985, 8.718, 10.297], [5.118, 6.359, 5.43], [9.864, 5.05, 6.179], [2.87, 9.712, 9.717], [0.809, 2.885, 9.868], [3.821, 4.389, 10.8], [6.361, 10.46, 12.368], [9.252, 0.925, 7.881], [0.346, 1.408, 5.748], [4.7, 5.711, 10.828], [6.62, 9.999, 7.744], [1.799, 3.466, 8.692], [5.679, 4.941, 7.519], [5.818, 0.955, 5.571], [1.932, 5.212, 13.002], [1.825, 1.175, 6.426], [5.3, 9.427, 11.694], [1.164, 7.209, 6.637], [4.845, 2.131, 6.122], [5.746, 4.946, 5.886], [6.613, 3.624, 9.798], [3.118, 5.509, 14.045], [1.703, 10.051, 6.432], [0.97, 1.371, 10.48], [5.245, 8.211, 12.758], [10.065, 4.448, 14.867], [6.799, 4.645, 12.36], [5.318, 7.782, 7.76], [0.31, 5.913, 7.211], [3.46, 8.271, 6.085], [4.793, 3.122, 11.398], [8.858, 8.914, 8.91], [5.643, 9.071, 8.693], [2.274, 8.737, 10.92], [2.117, 8.838, 8.51], [7.311, 4.863, 5.421], [4.976, 3.59, 5.37], [1.847, 2.175, 7.714], [2.095, 8.552, 6.912], [9.23, 7.427, 9.459], [0.366, 8.833, 12.79], [7.762, 0.474, 10.143], [9.296, 1.217, 6.252], [10.392, 7.561, 10.554], [3.227, 3.895, 9.36], [4.357, 10.012, 9.011], [9.771, 6.56, 8.236], [8.942, 3.274, 14.692], [6.4, 3.652, 8.203], [5.002, 7.804, 6.16], [8.697, 2.614, 5.676], [7.926, 6.687, 10.041], [8.28, 0.032, 5.702], [10.266, 0.343, 10.159], [8.9, 0.102, 12.616], [7.362, 2.246, 12.02], [9.016, 0.01, 9.194], [7.674, 0.679, 11.748], [2.578, 4.212, 11.857], [6.719, 10.214, 6.107], [3.318, 1.574, 5.848], [5.481, 2.404, 7.632], [1.307, 1.413, 12.046], [9.26, 9.096, 13.18], [8.514, 4.124, 6.234], [2.262, 0.704, 9.766], [6.064, 8.851, 5.482], [6.427, 3.42, 11.39], [4.89, 2.342, 17.957], [1.253, 4.799, 7.943], [1.057, 7.939, 11.579], [6.423, 2.436, 21.807], [8.846, 9.449, 19.512], [7.888, 2.434, 23.199], [3.546, 8.05, 15.493], [7.753, 4.161, 19.663], [1.17, 5.936, 21.81], [1.17, 9.441, 21.806], [1.173, 2.44, 21.816], [9.146, 9.45, 21.609], [3.934, 7.69, 23.565], [7.478, 9.358, 17.897], [10.238, 2.316, 18.019], [2.517, 7.688, 19.803], [6.74, 4.182, 23.629], [3.897, 9.451, 21.61], [0.982, 0.613, 18.255], [7.419, 2.481, 17.748], [3.932, 4.188, 23.576], [5.31, 7.685, 22.1], [7.893, 5.933, 23.198], [5.051, 2.433, 14.195], [1.495, 7.689, 23.618], [9.148, 2.437, 21.617], [5.304, 0.687, 22.099], [6.277, 4.197, 18.21], [5.031, 7.737, 19.952], [4.936, 9.439, 17.869], [0.054, 0.689, 22.101], [10.295, 4.287, 19.773], [6.247, 7.72, 18.299], [3.627, 9.42, 19.473], [6.746, 7.684, 23.625], [3.514, 5.892, 19.536], [6.285, 0.658, 18.146], [7.893, 9.438, 23.195], [3.619, 2.393, 19.541], [10.155, 9.411, 17.991], [6.282, 7.623, 16.074], [2.642, 5.936, 23.195], [6.42, 9.436, 21.81], [2.641, 2.438, 23.204], [9.18, 4.188, 23.572], [2.513, 4.118, 19.69], [1.488, 0.686, 23.628], [2.488, 0.636, 19.721], [4.005, 10.316, 11.44], [1.365, 0.604, 16.167], [7.725, 7.704, 19.784], [9.18, 0.686, 23.574], [8.208, 7.994, 12.656], [5.04, 4.172, 19.906], [8.825, 5.956, 19.516], [6.737, 0.687, 23.624], [2.21, 9.357, 17.914], [3.93, 0.689, 23.572], [1.492, 4.19, 23.63], [0.058, 7.689, 22.097], [8.876, 2.438, 19.432], [1.026, 7.699, 18.334], [0.056, 4.186, 22.104], [9.918, 6.357, 17.876], [9.147, 5.939, 21.613], [9.184, 7.69, 23.566], [3.9, 5.934, 21.613], [2.641, 9.441, 23.194], [3.897, 2.441, 21.618], [5.305, 4.183, 22.104], [10.282, 7.697, 20.001], [6.421, 5.932, 21.813], [1.064, 4.07, 18.066], [0.73, 7.713, 16.185], [10.256, 0.642, 19.978], [4.849, 6.016, 18.001], [6.053, 4.33, 16.123], [2.065, 5.957, 18.014], [6.096, 0.679, 16.042], [2.394, 2.537, 14.272], [9.359, 9.137, 14.803], [3.441, 2.086, 15.973], [7.748, 0.721, 19.604], [9.188, 5.853, 14.946], [0.565, 4.59, 13.582], [3.543, 0.05, 14.528], [5.051, 0.646, 19.91], [5.258, 9.274, 15.17], [2.22, 2.325, 17.952], [6.626, 6.678, 11.685], [7.392, 5.987, 17.962], [1.614, 9.312, 15.224], [6.95, 2.707, 15.071], [8.927, 7.452, 16.175], [1.618, 6.609, 12.259], [3.332, 1.658, 12.698], [0.414, 4.273, 16.213], [4.155, 5.841, 15.817], [3.239, 4.139, 16.485]]}, "structure_after_r2SCAN": {"cell_angstrom": [10.5, 10.5, 29.0], "elements": "O O O O Si O Si O O O O O Si O O Si Si Si O Si Si O O O Si O Si O O Si O O O Si O O O O O Si Si O O Si O O O O O Si Si O O O O O O Si Si O Si O O O Si Si O O Si O O Si O Hf Hf O O O O O O O O O O O O Hf O O Hf Hf O O O Hf Hf O O Hf O Hf Hf O Hf Hf Hf Hf O O Hf O Hf O O O O O O O O O O Hf O O O O Hf Hf Hf Hf O O O O Hf O Hf O O Hf O O O O O O O O Ce O O O O O Ce O Ce O Ce Ce Ce O Ce O Ce O", "tags": "010011110010000101000110111100010010000011101100100010111111000110101101212112222211122112221222111211121121112222121111211121222112122222212111111111111111111111111111", "positions_angstrom": [[7.958, 3.794, 7.73], [5.989, 8.705, 10.294], [5.118, 6.359, 5.43], [9.864, 5.05, 6.179], [2.873, 9.704, 9.716], [0.811, 2.875, 9.865], [3.801, 4.379, 10.799], [6.387, 10.426, 12.36], [9.252, 0.925, 7.881], [0.346, 1.408, 5.748], [4.678, 5.701, 10.844], [6.62, 9.999, 7.744], [1.799, 3.466, 8.692], [5.679, 4.941, 7.519], [5.818, 0.955, 5.571], [1.872, 5.177, 12.974], [1.825, 1.175, 6.426], [5.321, 9.4, 11.693], [1.164, 7.209, 6.637], [4.845, 2.131, 6.122], [5.746, 4.946, 5.886], [6.603, 3.625, 9.8], [3.042, 5.433, 14.044], [1.703, 10.051, 6.432], [0.98, 1.362, 10.477], [5.26, 8.189, 12.76], [9.992, 4.439, 14.826], [6.783, 4.636, 12.35], [5.318, 7.782, 7.76], [0.31, 5.913, 7.211], [3.46, 8.271, 6.085], [4.774, 3.12, 11.401], [8.858, 8.914, 8.91], [5.643, 9.071, 8.693], [2.273, 8.722, 10.913], [2.117, 8.838, 8.51], [7.311, 4.863, 5.421], [4.976, 3.59, 5.37], [1.847, 2.175, 7.714], [2.095, 8.552, 6.912], [9.228, 7.427, 9.452], [0.365, 8.828, 12.778], [7.775, 0.48, 10.133], [9.296, 1.217, 6.252], [10.386, 7.551, 10.55], [3.232, 3.886, 9.353], [4.357, 10.012, 9.011], [9.771, 6.56, 8.236], [8.882, 3.253, 14.65], [6.4, 3.652, 8.203], [5.002, 7.804, 6.16], [8.697, 2.614, 5.676], [7.917, 6.683, 10.014], [8.28, 0.032, 5.702], [10.295, 0.318, 10.138], [8.916, 0.122, 12.597], [7.329, 2.23, 12.017], [9.029, 0.007, 9.189], [7.678, 0.675, 11.734], [2.537, 4.201, 11.826], [6.719, 10.214, 6.107], [3.318, 1.574, 5.848], [5.481, 2.404, 7.632], [1.304, 1.394, 12.046], [9.258, 9.105, 13.147], [8.514, 4.124, 6.234], [2.292, 0.709, 9.785], [6.064, 8.851, 5.482], [6.408, 3.411, 11.386], [4.851, 2.23, 17.892], [1.253, 4.799, 7.943], [1.053, 7.927, 11.568], [6.38, 2.355, 21.764], [8.821, 9.365, 19.476], [7.845, 2.352, 23.157], [3.529, 7.972, 15.487], [7.707, 4.077, 19.633], [1.127, 5.855, 21.767], [1.128, 9.36, 21.764], [1.13, 2.358, 21.774], [9.103, 9.368, 21.566], [3.891, 7.609, 23.523], [7.464, 9.26, 17.854], [10.214, 2.243, 17.983], [2.472, 7.626, 19.768], [6.697, 4.101, 23.586], [3.854, 9.369, 21.567], [0.948, 0.533, 18.232], [7.388, 2.413, 17.706], [3.89, 4.107, 23.534], [5.267, 7.603, 22.057], [7.85, 5.852, 23.156], [5.028, 2.304, 14.167], [1.452, 7.608, 23.576], [9.106, 2.356, 21.574], [5.261, 0.605, 22.056], [6.234, 4.118, 18.184], [4.987, 7.664, 19.905], [4.918, 9.366, 17.815], [0.011, 0.608, 22.059], [10.256, 4.226, 19.704], [6.217, 7.631, 18.277], [3.597, 9.344, 19.432], [6.703, 7.603, 23.582], [3.454, 5.819, 19.509], [6.263, 0.572, 18.118], [7.85, 9.357, 23.153], [3.587, 2.309, 19.501], [10.122, 9.334, 17.938], [6.295, 7.563, 16.028], [2.6, 5.855, 23.153], [6.377, 9.354, 21.767], [2.598, 2.356, 23.161], [9.137, 4.107, 23.53], [2.472, 4.034, 19.639], [1.446, 0.605, 23.585], [2.451, 0.548, 19.695], [4.021, 10.276, 11.454], [1.34, 0.545, 16.14], [7.682, 7.621, 19.741], [9.137, 0.605, 23.531], [8.214, 8.022, 12.584], [4.994, 4.08, 19.851], [8.785, 5.87, 19.476], [6.694, 0.605, 23.582], [2.191, 9.288, 17.858], [3.888, 0.608, 23.53], [1.449, 4.109, 23.588], [0.015, 7.608, 22.054], [8.844, 2.368, 19.39], [0.991, 7.638, 18.298], [0.014, 4.105, 22.062], [9.844, 6.35, 17.829], [9.104, 5.858, 21.57], [9.142, 7.609, 23.523], [3.857, 5.853, 21.57], [2.599, 9.36, 23.151], [3.855, 2.36, 21.575], [5.262, 4.102, 22.061], [10.242, 7.629, 19.958], [6.378, 5.851, 21.771], [1.048, 3.98, 18.007], [0.698, 7.661, 16.128], [10.214, 0.56, 19.929], [4.8, 5.948, 17.978], [5.952, 4.23, 16.089], [2.004, 5.897, 17.994], [6.135, 0.571, 15.998], [2.382, 2.522, 14.256], [9.306, 9.129, 14.769], [3.362, 2.011, 15.96], [7.717, 0.643, 19.554], [9.107, 5.838, 14.894], [0.487, 4.581, 13.533], [3.512, -0.015, 14.526], [5.02, 0.564, 19.86], [5.246, 9.202, 15.151], [2.185, 2.223, 17.934], [6.633, 6.66, 11.659], [7.335, 5.892, 17.931], [1.61, 9.251, 15.184], [6.912, 2.599, 15.089], [8.883, 7.447, 16.154], [1.603, 6.599, 12.257], [3.334, 1.624, 12.68], [0.338, 4.25, 16.172], [4.061, 5.757, 15.834], [3.127, 4.072, 16.532]]}, "run_times": ["melt and quench of 2 cells with the learned potential PET-MAD, 64 runs (168 atoms): 2,114 to 5,692 s each on 4 vCPUs (AMD EPYC, Intel Xeon).", "r²SCAN relaxation, 128 runs (168 atoms): 595 to 18,327 s each on 16 vCPUs (AMD EPYC, Intel Xeon).", "HSE06 single point, 4 runs (168 atoms): 548 to 1,435 s each on 16 vCPUs (AMD EPYC, Intel Xeon)."]}